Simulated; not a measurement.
{"formula": "Cs2AgBiBr6", "space_group": "Fm-3m", "property": "the elastic constants, and the bulk, shear and Young's moduli", "method": {"name": "small strains, starting from the crystal as relaxed in r²SCAN+D4", "program": "our DFT code", "run_in": "r²SCAN+D4", "as_run": ["Our DFT code strained the relaxed crystal, in r²SCAN+D4."], "in_general": "The cell is strained slightly along each independent direction, its atoms are relaxed, and the elastic constants are read from the stresses, in the ground state's own method and magnetic order. The moduli are Hill's means for a dense polycrystal at 0 K. They say how a perfect crystal gives at first, and nothing of when it yields or breaks. Our DFT code, VASP or ABINIT gives the forces and stresses, and our own scripts fit the constants to them. Outside our DFT code they also relax the atoms, and they correct VASP's stress for its cutoff."}, "notes": ["Our DFT code strained the relaxed crystal, in r²SCAN+D4."], "structure": {"cell": {"a": 11.293}, "sites": [["Cs", "8c", 0.25, 0.25, 0.25], ["Ag", "4a", 0, 0, 0], ["Bi", "4b", 0.5, 0.5, 0.5], ["Br", "24e", 0.2478, 0, 0]], "relaxed_in": "r²SCAN+D4", "starting_structure": "a calculated one from the Materials Project"}, "values": {"bulk_modulus_in_GPa": 26, "shear_modulus_in_GPa": 10, "Young's_modulus_in_GPa": 27}, "notes_on_the_results": {"notes": ["Elastic constants in GPa (atoms relaxed under strains of about 1%): C₁₁ = 44.6, C₁₂ = 16.6, C₄₄ = 8.2.", "A polycrystal, by Hill's mean: bulk modulus 25.9 GPa, shear modulus 10.2 GPa, Young's modulus 27.0 GPa, Poisson's ratio 0.33.", "A scan of these strained cells with the program dftd4 found no sharp step in D4."]}, "run_times": {"this_calculation": ["Our DFT code, r²SCAN+D4 relaxation in a fixed cell for the elastic constants, 2 runs (10 atoms, 4×4×4 k-mesh): 13 s (3 steps) and 18 s (4 steps) on 16 vCPUs (Intel Xeon).", "Our DFT code, r²SCAN+D4 relaxation in a fixed cell for the elastic constants (10 atoms, 4×4×4 k-mesh, 2 steps): 23 s on 4 vCPUs (Intel Xeon).", "dftd4, D4 dispersion coefficients under strain (10 atoms): 1 s on 4 vCPUs (AMD EPYC).", "Together these used 9.9 vCPU-minutes."]}}